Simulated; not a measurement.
{"film": "amorphous In–Ga–Zn oxide (In:Ga:Zn = 1:2:1)", "defect": "two H in an oxygen vacancy", "method": "Plane-wave PAW DFT in VASP 6.6.1, with the potentials In_d, Ga_d_GW, Zn, O and H, at 450 eV, in a periodic amorphous cell of about 72 metal atoms, made self-consistent at the one k-point (¼, ¼, ¼). Each run begins with a rough one in PBEsol, which in a charged cell gives a BRMIX warning, as it starts from neutral atoms. Every run is a single point at a structure that r²SCAN relaxed in our DFT code, in a cell that a learned potential had quenched. A defect's structure is a minimum from a search about one site. It needn't be the lowest there, nor its charge the stable one. The cell has one defect for about 100 O, and a uniform background cancels any charge. Its O are matched to the perfect film's by the least movement, which also names any vacant site, and a distance from the defect is from the nearest of that site and its H. r²SCAN and LAK are meta-GGAs, and HSE06 is a screened hybrid. A quadrupole coupling, as NMR sees it, is C_Q = eQV_zz/h, where V_zz is the largest principal value in size of the electric field gradient at the nucleus, with the atoms at rest and no spin. η is that tensor's asymmetry, from 0 to 1, and near 1 the sign of C_Q means little. Q is 2.85783 for ²H, −25.58 for ¹⁷O, 772 for ¹¹⁵In, 107 for ⁷¹Ga and 122 for ⁶⁷Zn, in mb (Pyykkö, Mol. Phys. 116, 1328, 2018), the last good to 8%. The cores are frozen, so their polarisation is left out. The atoms described are any H, any hydroxyl's O, the nearest metal to any H on metal and, where electrons are trapped, the nearby metal or pair of metals whose spheres gain most s electrons in r²SCAN. Beside an H, those must also match the metals that hold the electrons in our DFT code. If that leaves no O or no metal, the most changed one is added, which is that within 4 Å whose 1s level the defect moves most, up or down. In, Ga and Zn count as bonded to O within 2.65, 2.35 and 2.5 Å, and to H within 2.45, 2.2 and 2.25, and H to O within 1.3.", "film's_making": "The film is modelled by 8 cubic, periodic and stoichiometric cells of 171 atoms, with no surface and no hydrogen of their own. A learned potential cooled each from a melt, at 10 K/ps from 1,900 to 700 K, at no pressure. r²SCAN relaxed the cells to zero pressure, though a cube keeps a shear stress of about 1 GPa, and aged them: it put a vacancy (neutral, and +2) or a proton at each O, or a hydride beside each metal atom, relaxed, undid that and relaxed again, and kept any form that was over 0.04 eV lower with no O–O or metal–metal bond. A wider search can still find lower ones. A sputtered or ALD film isn't made so, and its structure may differ.", "known_errors": "Against PySCF's r²SCAN with all electrons in 11 small molecules, the gradients at In, Ga and Zn were on average 10 to 12% too small with the usual potentials, and 2 to 4% with semicore ones, which free the next s and p shells. With either they were about 4% too small at O, and 3% too large at H. In four cells of amorphous InGaZnO₄, semicore potentials raised In's by 10%, Ga's by 9% and Zn's by 4%. No value here is corrected for that. In five defects' cells with the usual potentials, a cutoff of 600 eV or four k-points moved an element's in r²SCAN by under 1% on average. No larger cell was tried, and no second code has repeated a film.", "lab_check": "Against seven measured couplings of Zn, Ga and O in crystalline oxides and hydroxides, r²SCAN's median miss was 20%, which misses our bar of 15%, LAK's 20% and HSE06's 18%. r²SCAN's were 20 to 26% too small at three Ga, 43% at the one Zn, and up to 17% too large at three O. With semicore potentials, which we tried afterwards, its median miss was 18%. We found none at In or H, or in a film.", "series": "Quadrupole couplings: pairs of H in oxygen vacancies in amorphous In–Ga–Zn oxide (In:Ga:Zn = 1:2:1)", "cell": {"name": "cell 1, site 132", "atoms_with_no_defect": "In18 Ga36 Zn18 O99", "side_Å": 12.86, "film's_density_g/cm³": 5.66}, "charge": "0", "hydrogen_is": "two H on metals", "metals_about_the_vacant_site_in_the_perfect_film": "InGa2Zn", "atoms_within_4_Å_of_the_defect_or_described_below,_by_their_numbers_in_this_cell,_xyz_in_Å": "the vacant site: 0.71 0.76 -0.54; H 170: 0.00 0.00 0.00; H 171: 1.77 0.99 -1.20; Ga 25: -1.11 1.02 0.39; Ga 20: 2.29 0.35 0.16; In 4: 0.76 -0.01 -2.47; Zn 63: 0.76 3.17 -1.52; O 90: 0.84 2.09 -3.20; O 72: -0.90 2.62 -0.46; O 100: 1.86 1.37 1.59; O 74: 2.70 3.39 -1.15; O 127: 0.21 -1.91 -1.71; O 158: 4.06 1.04 0.06; O 142: -0.39 -0.88 2.48; O 113: -2.73 0.21 -0.19; O 102: 2.49 -1.00 -3.05; O 163: 2.47 -1.45 0.03; O 116: -1.23 1.63 2.15; O 143: -1.24 0.34 -2.86; In 5: 4.51 2.31 -1.80; Zn 56: 1.22 0.33 3.04; Ga 29: -0.62 -2.59 1.93; Ga 46: -2.72 -0.30 -1.99; Ga 18: 0.87 -3.27 -0.72; Zn 60: 3.49 2.39 1.49; Zn 57: 2.23 2.50 -4.46; In 16: 3.60 -2.10 -1.64; O 136: 0.85 -3.37 1.08; O 87: -2.05 -3.08 0.91; Ga 43: -1.57 0.21 3.48; O 164: 4.26 2.46 -3.85; Zn 55: 2.54 -2.53 1.71", "nuclei": [{"nucleus": "²H of atom 170", "is": "an H on metal", "neighbours_(and_how_many_O_each_metal_has)": "Ga at 1.55 Å (3 O); nearest O at 2.57 and 2.66 Å", "C_Q_MHz": {"r²SCAN": 0.079, "LAK": 0.082, "HSE06": 0.08}, "η": {"r²SCAN": 0.02, "LAK": 0.02, "HSE06": 0.02}}, {"nucleus": "²H of atom 171", "is": "an H on metal", "neighbours_(and_how_many_O_each_metal_has)": "Ga at 1.60 Å (3 O), In at 1.91 Å (4 O); nearest O at 2.46 and 2.57 Å", "C_Q_MHz": {"r²SCAN": 0.075, "LAK": 0.078, "HSE06": 0.076}, "η": {"r²SCAN": 0.34, "LAK": 0.34, "HSE06": 0.34}}, {"nucleus": "¹⁷O of atom 72", "is": "the most changed O within 4 Å", "neighbours_(and_how_many_O_each_metal_has)": "Ga at 1.83 Å (3 O), Ga at 1.90 Å (4 O), Zn at 2.04 Å (4 O)", "from_the_defect_Å": 2.46, "in_the_perfect_film": "Ga at 1.87 Å (5 O), Ga at 1.88 Å (5 O), Zn at 2.01 Å (5 O)", "moved_from_there_Å": 0.16, "in_the_perfect_film_in_r²SCAN": {"C_Q_MHz": 4.26, "η": 0.82}, "C_Q_MHz": {"r²SCAN": 5.06, "LAK": 4.78, "HSE06": 5.22}, "η": {"r²SCAN": 0.43, "LAK": 0.44, "HSE06": 0.44}}, {"nucleus": "⁷¹Ga of atom 25", "is": "the nearest metal to an H on metal", "neighbours": "O at 1.83, 1.87 and 1.90 Å; H at 1.55 Å; nearest metal Ga at 3.16 Å", "from_the_defect_Å": 1.55, "in_the_perfect_film": "O at 1.87, 1.88, 1.92, 1.93 and 2.17 Å; nearest metal Ga at 3.00 Å", "moved_from_there_Å": 0.17, "in_the_perfect_film_in_r²SCAN": {"C_Q_MHz": 6.5, "η": 0.57}, "C_Q_MHz": {"r²SCAN": -21.8, "LAK": -21.6, "HSE06": -22.1}, "η": {"r²SCAN": 0.2, "LAK": 0.21, "HSE06": 0.21}}, {"nucleus": "⁷¹Ga of atom 20", "is": "the nearest metal to an H on metal", "neighbours": "O at 1.81, 1.81 and 1.91 Å; H at 1.60 Å; nearest metal Zn at 2.72 Å", "from_the_defect_Å": 1.6, "in_the_perfect_film": "O at 1.81, 1.82, 1.84 and 1.91 Å; nearest metal Zn at 2.74 Å", "moved_from_there_Å": 0.24, "in_the_perfect_film_in_r²SCAN": {"C_Q_MHz": 29.6, "η": 0.7}, "C_Q_MHz": {"r²SCAN": -19.2, "LAK": 19.4, "HSE06": -20.5}, "η": {"r²SCAN": 0.99, "LAK": 0.99, "HSE06": 0.92}}], "other_atoms_within_4_Å": {"columns": "the atom (and its neighbours), its distance from the defect in Å, C_Q in MHz in the perfect film in r²SCAN, the same here in r²SCAN, LAK and HSE06, and η here in r²SCAN", "rows": ["In 4 (4 O and 1 H, was 5 O) 1.91 -208 359 354 375 0.53", "Zn 63 (4 O, was 5 O) 2.42 -19.2 25.2 25.8 25.4 0.37", "O 90 (InZn3) 2.46 1.30 1.66 1.53 1.74 0.36", "O 100 (GaZn2) 2.50 5.05 4.38 4.13 4.54 0.23", "O 74 (InGaZn) 2.57 4.52 4.62 4.27 4.86 0.34", "O 127 (In2Ga) 2.57 4.25 5.11 4.73 5.34 0.51", "O 158 (InGa2Zn) 2.62 2.20 1.98 1.87 2.04 0.82", "O 142 (Ga2Zn, was Ga3Zn) 2.66 -3.34 -4.67 -4.49 -4.81 0.78", "O 113 (InGa2) 2.75 6.96 6.22 5.74 6.49 0.22", "O 102 (In3) 2.81 5.79 5.91 5.45 6.18 0.13", "O 163 (InGaZn) 2.83 5.14 4.79 4.54 4.92 0.48", "O 116 (Ga3) 2.97 5.31 5.72 5.42 5.91 0.43", "O 143 (InGaZn) 3.06 4.40 5.06 4.71 5.27 0.71", "In 5 (5 O) 3.10 224 250 247 263 0.50", "Zn 56 (5 O) 3.29 -27.2 -17.8 -18.0 -18.6 0.21", "Ga 29 (4 O) 3.29 21.3 18.1 18.3 18.9 0.73", "Ga 46 (4 O) 3.38 8.2 -8.2 -8.0 -8.3 0.56", "Ga 18 (4 O) 3.46 20.6 -22.9 -23.1 -23.8 0.79", "Zn 60 (4 O) 3.49 -21.7 -21.8 -22.1 -22.7 0.61", "Zn 57 (5 O, was 4 O) 3.62 28.9 -22.2 -22.6 -23.1 0.95", "In 16 (5 O) 3.63 234 245 242 257 0.78", "O 136 (Ga2Zn, was Ga2Zn2) 3.64 2.84 3.64 3.49 3.76 0.55", "O 87 (InGaZn) 3.81 4.60 4.21 -3.95 4.38 0.99", "Ga 43 (5 O) 3.82 -19.0 26.3 26.5 27.1 0.08", "O 164 (InGaZn, was InGaZn2) 3.92 -4.13 -4.52 -4.29 -4.75 0.30", "Zn 55 (4 O) 3.97 17.0 17.7 18.0 18.1 0.40"]}, "run_times": ["r²SCAN ground state, with core levels and field gradients, in VASP, 2 runs (171 to 172 atoms): 694 to 707 s each on 16 vCPUs (AMD EPYC).", "LAK ground state, with core levels and field gradients, in VASP (172 atoms): 798 s on 16 vCPUs (Intel Xeon).", "HSE06 ground state, with core levels and field gradients, in VASP (172 atoms): 2,341 s on 16 vCPUs (AMD EPYC)."]}